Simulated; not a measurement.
{"formula": "BaSrZrO4", "space_group": "I4mm", "property": "refractive index and optical absorption", "method": {"name": "r²SCAN by independent particles, moved to HSE06's gap, without excitons, local fields, phonons or spin–orbit coupling", "program": "dft", "known_error": "In our tests on 54 crystals with direct gaps over 1.2 eV, it missed the refractive index measured below the gap by 3% on average, while Abbe numbers were about a quarter too high, and absorption near the edge was often only half the measured."}, "notes": ["The remaining notes are on the crystal's structure and ground state.", "The gap in r²SCAN is typically 20 to 30% too narrow, by our tests."], "values": {"refractive_index_at_long_wavelengths": 1.95, "electronic_permittivity": 3.79, "refractive_index_at_589_nm": 1.98, "refractive_index_at_589_nm_by_polarisation": {"across c": 1.97, "along c": 2.02}, "birefringence_at_long_wavelengths": 0.046, "birefringence_at_589_nm": 0.049, "abbe_number": 37, "onset_of_direct_absorption_at_1_per_μm_eV": 5.48, "onset_above_band_gap_eV": 0.78, "onset_of_direct_absorption_at_10_per_μm_eV": 5.79, "direct_absorption_at_589_nm_per_μm": 0, "efficiency_of_an_ideal_solar_cell_0.5_μm_thick_by_direct_absorption_percent": 0.0}, "structure": {"cell": {"a": 4.159, "c": 13.121}, "sites": [["Ba", "2a", 0, 0, 0], ["Sr", "2a", 0, 0, 0.2942], ["Zr", "2a", 0, 0, 0.6505], ["O", "2a", 0, 0, 0.4868], ["O", "2a", 0, 0, 0.8095], ["O", "4b", 0, 0.5, 0.1544]], "relaxed_in": "r²SCAN", "starting_structure": "a calculated one from the Alexandria database"}, "ground_state": {"method": "r²SCAN", "program": "dft", "energy_above_hull_meV_per_atom": 48, "magnetic_order": "none"}, "notes_on_the_results": {"notes": ["Every transition is moved up by 1.03 eV, which makes the least direct gap 4.85 eV, as in HSE06. The band gap in HSE06 is 4.70 eV, and without phonons nothing is absorbed between the two.", "The transition across r²SCAN's least direct gap, at Γ, is forbidden or nearly so: its Kane energy 2|p|²/m is under 0.01 eV. The first transition at that point whose mean Kane energy is 1 eV or more lies 0.68 eV higher.", "Direct absorption that is under 1 per μm, but can still matter in a thick piece, begins at the least direct gap of 4.85 eV.", "Some polarisation reaches 1 per μm at 5.46 eV, and at 5.69 eV all of them do, a spread of 0.23 eV. By axis, it is first reached at 5.46 eV across c and 5.69 eV along c.", "Up to 12 eV, the mean ε₂, smoothed, has peaks of 5.5 at 6.8 eV and 4.8 at 10.3 eV.", "The onsets share the error of HSE06's gap. In our tests on crystals other than halides to which it gave 4 to 6 eV, HSE06 missed 14 measured band gaps by 0.4 eV on average, nearly always too narrow, and 28 edges of absorption by as much, either way."]}, "run_times": {"this_property": ["HSE06 single point with band energies (7 atoms, 75 k-points, bands at 6 k-points): 16 s on 16 vCPUs (AMD EPYC).", "r²SCAN single point with independent-particle optics, 2 runs (7 atoms, 147 k-points): 9 s (1 k-point for the optics, 29 empty bands) and 61 s (39 empty bands) on 4 vCPUs (AMD EPYC).", "Together these used 8.9 vCPU-minutes."]}}